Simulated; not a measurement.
{"formula": "BaNiO2", "space_group": "Cmcm", "property": "infrared spectrum", "method": {"name": "r²SCAN+U (U = 2.4 eV on Ni), from the harmonic vibrations at Γ and the Born charges", "program": "dft", "known_error": "In our tests of r²SCAN on 200 measured infrared and Raman lines of 41 crystals, half of the frequencies were within 1.6% and nine in ten within 7%, soft ones worst, but no intensity was compared with a measurement."}, "notes": ["By symmetry, the optical modes are 3Ag + 3B1g + B2g + 2B3g, seen in Raman spectra alone; 3B1u + 4B2u + 3B3u, seen in infrared spectra alone; and 2Au, seen in neither.", "The lines are at their harmonic, transverse frequencies. Stability away from Γ wasn't calculated. Only some are described one by one, mostly the strongest. Intensities are areas, averaged over directions and for a mole of the formula as it's written. A relative one has the largest as 100, and is null where symmetry forbids the line. Brackets give the direction of the field that is absorbed. Only the main shares of the kinetic energy are given. A line with no motion named may still stretch bonds.", "The remaining notes are on the crystal's structure and ground state.", "In a compound of low-spin Fe, Co or Ni without moments, the gap in r²SCAN+U can be too wide as well as too narrow."], "caution": "Some of these results are doubtful; see the notes after them.", "values": {"infrared_active_lines": 10, "strongest_line_cm-1": 484, "its_intensity_km_per_mol": 565, "total_intensity_km_per_mol": 1694, "highest_polar_longitudinal_frequency_cm-1": 628, "lines": [{"frequency_cm-1": 36, "symmetry": "B1u (∥ c)", "relative_intensity": 19, "raman_active": false, "kinetic_energy": "Ba 40%, Ni 39%, O 21%"}, {"frequency_cm-1": 130, "symmetry": "B3u (∥ a)", "relative_intensity": 28, "raman_active": false, "kinetic_energy": "Ni 38%, Ba 38%, O 23%"}, {"frequency_cm-1": 153, "symmetry": "B2u (∥ b)", "relative_intensity": 28, "raman_active": false, "kinetic_energy": "Ni 47%, Ba 39%"}, {"frequency_cm-1": 371, "symmetry": "B2u (∥ b)", "relative_intensity": 18, "raman_active": false, "kinetic_energy": "Ni 57%, O 42%"}, {"frequency_cm-1": 444, "symmetry": "B2u (∥ b)", "relative_intensity": 9, "raman_active": false, "kinetic_energy": "O 71%, Ni 29%"}, {"frequency_cm-1": 484, "symmetry": "B1u (∥ c)", "relative_intensity": 100, "raman_active": false, "kinetic_energy": "O 61%, Ni 39%", "motion": "stretches Ni–O"}, {"frequency_cm-1": 548, "symmetry": "B3u (∥ a)", "relative_intensity": 81, "raman_active": false, "kinetic_energy": "O 64%, Ni 36%", "motion": "stretches Ni–O"}, {"frequency_cm-1": 576, "symmetry": "B2u (∥ b)", "relative_intensity": 17, "raman_active": false, "kinetic_energy": "O 59%, Ni 41%", "motion": "stretches Ni–O"}, {"frequency_cm-1": 600, "symmetry": "Ag", "relative_intensity": null, "raman_active": true, "kinetic_energy": "O 100%", "motion": "stretches Ni–O"}], "all_absorbing_lines_cm-1": [36, 130, 153, 191, 332, 371, 444, 484, 548, 576], "their_relative_intensities": [19, 28, 28, 0, 1, 18, 9, 100, 81, 17]}, "structure": {"cell": {"a": 5.73, "b": 9.231, "c": 4.749}, "sites": [["Ba", "4c", 0, 0.3456, 0.25], ["Ni", "4a", 0, 0, 0], ["O", "8g", 0.2196, 0.0804, 0.25]], "relaxed_in": "r²SCAN+U (U = 2.4 eV on Ni)", "starting_structure": "a calculated one from the Materials Project"}, "ground_state": {"method": "r²SCAN+U", "program": "dft", "energy_above_hull_meV_per_atom": 22, "magnetic_order": "none"}, "notes_on_the_results": {"notes": ["The second strongest line, at 548 cm⁻¹, is 81% as strong as the strongest, so a small error could make them change places.", "The Born charges, as means over directions and each element's atoms, are 2.89 for Ba, 0.96 for Ni and −1.93 for O."]}, "run_times": {"this_property": ["r²SCAN+U DFPT Γ-point phonons, permittivity and Born charges with their ground state (8 atoms, 120 k-points, 480-point k-mesh for the field's response in a reduced basis): 2.3 min on 16 vCPUs (AMD EPYC)."]}}